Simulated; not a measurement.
{"material": "A free film of antipolar orthorhombic (Pbca) Hf0.5Zr0.5O2 with (001) faces, 6 layers of cations thick, at -3% biaxial strain, bare", "series": ["A free film of antipolar orthorhombic (Pbca) Hf0.5Zr0.5O2 with (001) faces, 6 layers of cations thick, bare. What changes is the strain.", "A free film of Hf0.5Zr0.5O2 with faces that come from the fluorite cube's {100}, 6 layers of cations thick, at -3% biaxial strain, bare. What changes is the phase and its face.", "A free film of a compound in the phase antipolar orthorhombic (Pbca) with (001) faces, 6 layers of cations thick, at -3% biaxial strain, bare. What changes is the compound."], "method": "Plane-wave PAW DFT in VASP 6.6.1, with static nuclei and a 600 eV cutoff, on a neutral periodic film of Zr12Hf12O48 with 14 Å of vacuum and a dipole correction. It was cut from the crystal's r²SCAN+rVV10 structure (indexed on a cell of 10.024, 5.238 and 5.063 Å at 90.0°, 90.0° and 90.0°), with a face of 5.081 × 9.723 Å at 90.0°. Hf and Zr fill alternate planes, which cross the film. Energies are on a 2×1 k-mesh that is shifted off Γ. Levels are on a 2×2 one with Γ, which can miss a band's edge, and so are HSE06's energies, as differences from r²SCAN+rVV10's. One-shot HSE06 is HSE06's energy and levels on r²SCAN+rVV10's orbitals, without self-consistency. There is no vibrational energy, substrate or electrode. The learned potential PET-MAD, with an electrostatic term of ours, relaxed 1986 arrangements of a face on 6 cuts of the crystal, with the inside held, and then 85 whole films. It also relaxed 16 starts made from the forms that like films take at another thickness or strain, in a smaller cell or in a like compound, or from its own with Hf and Zr exchanged. With steps from PET-MAD, r²SCAN+rVV10 relaxed 4 structures, and this is the lowest that keeps the phase. The others ended +0.08, +0.25 and -0.80 eV from it. No larger cell was searched, and no other phase unless this film or a like one fell into it. Every atom was free, with no symmetry. The other functionals' values are single points on that structure and on its crystal's. By our own marks, a film keeps its phase if at most a twentieth of its middle layers' bonds break, as few are new, and as vectors they lie within 0.35 Å of the crystal's on average. A bond that moves by over 1.2 Å counts as broken.", "known_errors": ["r²SCAN+rVV10's bare surface energies, as means over Wulff shapes, against 17 measured on oxides, nearly all by calorimetry on powders: 28% off on average (our mark is 25%), and 7 are too large in size; the changes between them are 79% off (mark 50%), and 37 of 49 go the right way. This missed our marks. The measurements disagree too: monoclinic ZrO2 has 3.45 J/m² by its heat of solution (Radha et al., 2009), and 1.93 by that of adsorbing water (Drazin and Castro, 2015).", "r²SCAN+rVV10's shifts of the outer atoms, against 18 from diffraction on TiO2, Al2O3, MgO and ZnO: 64% off on average (our mark is 40%), and 12 are too large in size; 16 of 18 have the right sign. This missed our marks.", "The crystals' ionisation energies in HSE06, one-shot or self-consistent, against 9 from photoemission on oxides and GaN: 7% off on average (our mark is 10%), and 3 are too large in size; the changes between them are 71% off (mark 50%), and 24 of 27 go the right way. This missed our marks.", "A search with twice the effort, from another seed, found a lower form, by over 0.02 J/m², in 0 of 40 bare films that keep their phase. The largest gain was 0.00 J/m², or 0% of their mean surface energy.", "The records give the forms so found, but a film with no such start may have missed as much.", "In PBEsol, Quantum ESPRESSO's energies for each area differ from VASP's by 1.1% on average, in 82 of our bare films.", "On average over the 306 of our bare Hf0.5Zr0.5O2 films that had both, one-shot HSE06 differs from self-consistent HSE06 by 0.2% in the energy for each area, +0.05 eV (+0.6%) in the ionisation energy and +0.13 eV (+2.4%) in the gap."], "doubts": ["Some of these results are doubtful; see the notes after them."], "thickness_at_the_crystal's_density_nm": 1.55, "r²SCAN+rVV10_phase": "Of the 84 bonds that its middle has as cut, it has broken 0, and it has made 0 new. As vectors they lie 0.03 Å from the crystal's. The coordination there is 6.8. So it keeps its phase. It is only metastable, as another film that was found lies 0.80 eV a cell (33 meV per cation) lower in r²SCAN+rVV10, at the same lattice. Of the 84 bonds that that one's middle has as cut, it has broken 18, and it has made 6 new. As vectors they lie 0.63 Å from the crystal's. The coordination there is 6.5. So it has left its phase, as it was cut. Of the compound's crystals that we calculated, each turned and strained to fit, the nearest to its middle is monoclinic (P2₁/c), with the atoms a root-mean-square 0.26 Å off, and the next is non-polar orthorhombic (Pbcn), at 0.31 Å. That is no close fit.", "energies": {"about": "The film's energy over that of its crystal under the same strain, for the area of its two faces, so it's their mean.", "surface_energy_J_per_m2": {"r²SCAN+rVV10": 2.124, "r²SCAN": 1.86, "PBEsol": 1.761, "LDA": 2.035, "one-shot HSE06": 1.749, "spread_as_percent_of_the_main_value": 18}, "the_compound's_usual_phase": "monoclinic (P2₁/c)", "the_film's_energy_over_that_phase's_crystal_meV_per_cation": {"r²SCAN+rVV10": 664.9, "r²SCAN": 629.0, "PBEsol": 579.4, "LDA": 594.9, "one-shot HSE06": 598.4}, "its_own_crystal's_part_of_that_meV_per_cation": {"r²SCAN+rVV10": 119.2, "r²SCAN": 150.9, "PBEsol": 126.8, "LDA": 72.1, "one-shot HSE06": 149.1}}, "r²SCAN+rVV10_stress": {"about": "The film's stress beyond its crystal's, as the mean of its two faces. It's positive where a face would shrink, and x is along the cell's first axis.", "surface_stress_N_per_m": {"xx": 3.69, "yy": 3.49, "xy": 0.01}, "the_crystal's_own_GPa": {"xx": -17.63, "yy": -14.24, "xy": 0.0}}, "levels_eV": {"the_top's_vacuum_over_the_bottom's": {"r²SCAN+rVV10": 0.0, "r²SCAN": 0.0, "PBEsol": 0.0, "LDA": 0.0}, "about_the_edges": "Against the vacuum beside each face. The film's own edges are its last filled and first empty levels, wherever in the film they lie. The crystal's edges are those of the bulk, placed by the mean potential at the middle layers' cations, so they leave out surface states and confinement.", "the_film's_own_edges": {"r²SCAN+rVV10": {"top": {"ionisation_energy": 6.88, "electron_affinity": 3.05}, "bottom": {"ionisation_energy": 6.88, "electron_affinity": 3.05}, "gap": 3.83}, "one-shot HSE06": {"top": {"ionisation_energy": 7.65, "electron_affinity": 2.71}, "bottom": {"ionisation_energy": 7.65, "electron_affinity": 2.71}, "gap": 4.94}}, "the_crystal's_edges": {"r²SCAN+rVV10": {"top": {"ionisation_energy": 7.19, "electron_affinity": 2.67}, "bottom": {"ionisation_energy": 7.19, "electron_affinity": 2.67}, "gap": 4.53}, "one-shot HSE06": {"top": {"ionisation_energy": 7.97, "electron_affinity": 2.2}, "bottom": {"ionisation_energy": 7.96, "electron_affinity": 2.2}, "gap": 5.77}}}, "r²SCAN+rVV10_structure": {"about": "Coordinations are Hoppe's effective ones, with their weighted bond lengths. An anion's charge is Bader's, with its hydrogens'. A face's anions are those down to 1.2 Å under its outer layer of cations.", "space_group_within_0.05_A": "P2_1", "its_cut_leaves_two_like_faces": true, "the_crystal": {"coordination": 6.8, "bond_A": 2.115, "bader_charge_e": 2.66, "anions": ["8 O on 3 cations at 2.09 Å, -1.32 e", "8 O on 4 cations at 2.15 Å, -1.33 e"]}, "layers_of_cations_from_the_top": {"coordination": [5.1, 6.7, 6.8, 6.8, 6.7, 5.1], "bond_A": [2.055, 2.115, 2.115, 2.115, 2.115, 2.055], "bader_charge_e": [2.58, 2.66, 2.66, 2.66, 2.66, 2.58]}, "spacings_between_them_A": [2.562, 2.592, 2.587, 2.592, 2.562], "their_changes_from_the_crystal's_percent": [-1.1, 0.1, -0.1, 0.1, -1.1], "each_face's_anions_and_any_foreign_ones_inside": {"top": ["4 O on 2 cations at 2.00 Å, -1.27 e", "2 O on 3 cations at 2.12 Å, -1.31 e", "2 O on 4 cations at 2.19 Å, -1.35 e"], "bottom": ["4 O on 2 cations at 2.00 Å, -1.27 e", "2 O on 3 cations at 2.12 Å, -1.31 e", "2 O on 4 cations at 2.19 Å, -1.35 e"]}, "cell_A": [[5.081, 0.0, 0.0], [0.0, 9.723, 0.0], [0.0, 0.0, 29.3]], "fractional_positions": {"O": "0.6681 0.4984 0.7611; 0.1753 0.0034 0.7606; 0.1160 0.6766 0.7373; 0.6137 0.8197 0.7351; 0.6278 0.2803 0.7022; 0.1293 0.2174 0.6984; 0.2431 0.4768 0.6805; 0.7427 0.0236 0.6794; 0.7578 0.5264 0.6749; 0.2555 0.9712 0.6741; 0.3887 0.7038 0.6504; 0.8913 0.7912 0.6499; 0.8750 0.2928 0.6132; 0.3745 0.2024 0.6116; 0.7330 0.5243 0.5891; 0.2593 0.4710 0.5888; 0.2342 0.9730 0.5882; 0.7596 0.0262 0.5879; 0.1169 0.7015 0.5643; 0.6150 0.7928 0.5630; 0.6116 0.2909 0.5248; 0.1143 0.2036 0.5233; 0.2349 0.4731 0.5005; 0.7599 0.5242 0.5004; 0.7344 0.0242 0.4996; 0.2595 0.9730 0.4995; 0.3802 0.7036 0.4766; 0.8827 0.7908 0.4752; 0.8793 0.2926 0.4370; 0.3777 0.2014 0.4357; 0.7348 0.5261 0.4121; 0.2601 0.4729 0.4118; 0.2351 0.9709 0.4111; 0.7614 0.0242 0.4109; 0.1198 0.7023 0.3884; 0.6195 0.7927 0.3868; 0.6030 0.2912 0.3501; 0.1057 0.2037 0.3496; 0.2389 0.4711 0.3260; 0.7365 0.0263 0.3250; 0.7517 0.5236 0.3207; 0.2512 0.9768 0.3195; 0.3650 0.7174 0.3017; 0.8663 0.7802 0.2977; 0.8808 0.3197 0.2649; 0.3784 0.1766 0.2627; 0.3193 0.5036 0.2394; 0.8264 0.9985 0.2389", "Zr": "0.9254 0.4006 0.7211; 0.9881 0.8651 0.7209; 0.5223 0.3803 0.6347; 0.5427 0.8833 0.6309; 0.9588 0.3824 0.5456; 0.9658 0.8821 0.5427; 0.5285 0.3820 0.4573; 0.5356 0.8824 0.4544; 0.9517 0.3833 0.3691; 0.9721 0.8802 0.3652; 0.5064 0.3652 0.2791; 0.5690 0.9007 0.2789", "Hf": "0.4844 0.6313 0.7196; 0.4237 0.0990 0.7186; 0.0243 0.1131 0.6340; 0.0411 0.6106 0.6309; 0.4584 0.1101 0.5452; 0.4646 0.6108 0.5431; 0.0299 0.1107 0.4569; 0.0359 0.6102 0.4549; 0.4533 0.1105 0.3691; 0.4700 0.6129 0.3660; 0.0707 0.5990 0.2814; 0.0100 0.1314 0.2804"}}, "notes_on_the_results": {"doubts": ["Any faces with which it leaves its phase are passed over, so its faces needn't be those that it has at other thicknesses.", "No barrier towards the lower film was calculated, so this one may only rest on a shoulder on the way there."]}, "run_times": ["a crystal's r²SCAN+rVV10 relaxation in VASP, with steps from PET-MAD, 7 runs (12 to 24 atoms): 246 to 776 s each on 16 vCPUs (AMD EPYC, Intel Xeon).", "a search of the faces with the learned potential PET-MAD, 6 runs (72 atoms): 318 to 577 s each on 16 vCPUs (AMD EPYC, Intel Xeon).", "a film's r²SCAN+rVV10 relaxation in VASP, with steps from PET-MAD, 4 runs (72 atoms): 631 to 1,006 s each on 16 vCPUs (AMD EPYC, Intel Xeon).", "relaxations with the learned potential PET-MAD, 4 runs (72 atoms): 55 to 123 s each on 8 vCPUs (AMD EPYC, Intel Xeon).", "a film's single points in VASP, in r²SCAN+rVV10, r²SCAN, PBEsol and the LDA, with Bader's charges by critic2 (72 atoms): 1,356 s on 16 vCPUs (Intel Xeon).", "a film's one-shot HSE06 single point in VASP, after one in r²SCAN+rVV10 (72 atoms): 1,550 s on 32 vCPUs (AMD EPYC).", "a crystal's single points in VASP, in r²SCAN+rVV10, r²SCAN, PBEsol and the LDA, with Bader's charges by critic2, 2 runs (24 atoms): 420 to 455 s each on 8 vCPUs (AMD EPYC).", "a crystal's one-shot HSE06 single point in VASP, after one in r²SCAN+rVV10, 3 runs (24 atoms): 251 to 337 s each on 16 vCPUs (AMD EPYC, Intel Xeon).", "a crystal's single points in VASP, in r²SCAN+rVV10, r²SCAN, PBEsol and the LDA, with Bader's charges by critic2, 2 runs (12 to 24 atoms): 322 to 362 s each on 16 vCPUs (AMD EPYC).", "a crystal's one-shot HSE06 single point in VASP, after one in r²SCAN+rVV10 (12 atoms): 210 s on 8 vCPUs (AMD EPYC)."]}